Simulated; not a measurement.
{"formula": "NbSb3(PO4)6", "space_group": "R3", "property": "band gap", "method": {"name": "HSE06, without phonons or spin–orbit coupling, but for the values that name the coupling", "program": "dft", "known_error": "In our tests on 25 oxides of early transition metals to which it gave 2 to 4 eV, HSE06 missed the measured gap, mostly an edge of absorption, by 0.4 eV on average, and was usually too wide."}, "notes": ["The change that spin–orbit coupling makes to the gap is from HSE06 made self-consistent with it.", "Coordinates of k are in the reciprocal axes of the conventional cell."], "values": {"band_gap_eV": 2.62, "gap_type": "indirect", "valence_top_at": "zone-boundary point k = (0.5, 0, 0.5)", "conduction_bottom_at": "Γ", "least_direct_gap_eV": 2.68, "least_direct_gap_at": "Γ", "band_gap_with_spin_orbit_eV": 2.62, "least_direct_gap_with_spin_orbit_eV": 2.68}, "structure": {"cell": {"a": 8.567, "c": 22.251}, "sites": [["Nb", "3a", 0, 0, -0.0004], ["Sb", "3a", 0, 0, 0.2147], ["Sb", "3a", 0, 0, 0.4988], ["Sb", "3a", 0, 0, 0.7181], ["P", "9b", 0.0528, 0.6769, 0.2777], ["P", "9b", 0.0801, 0.3839, 0.7778], ["O", "9b", 0.0029, 0.1783, 0.7737], ["O", "9b", 0.0306, 0.8177, 0.9551], ["O", "9b", 0.0657, 0.8452, 0.5613], ["O", "9b", 0.0824, 0.8686, 0.2663], ["O", "9b", 0.1583, 0.7005, 0.3369], ["O", "9b", 0.1628, 0.3944, 0.1184], ["O", "9b", 0.1883, 0.4648, 0.7198], ["O", "9b", 0.2131, 0.4462, 0.8322]], "relaxed_in": "r²SCAN", "starting_structure": "a calculated one from the Alexandria database"}, "ground_state": {"method": "r²SCAN", "program": "dft", "energy_above_hull_meV_per_atom": 2, "band_gap_eV": 1.8, "band_gap_with_spin_orbit_eV": 1.8, "magnetic_order": "none"}, "run_times": {"this_property": ["HSE06 single point with band energies (34 atoms, 25 k-points, bands at 4 k-points): 86 s on 16 vCPUs (AMD EPYC).", "HSE06 single point (34 atoms, 2×2×2 k-mesh): 27 s on 16 vCPUs (Intel Xeon).", "HSE06+SOC single point (34 atoms, 2×2×2 k-mesh): 97 s on 16 vCPUs (AMD EPYC).", "Together these used 56 vCPU-minutes."]}}